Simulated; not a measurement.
{"material": "amorphous SiO₂/largely crystalline HfO₂ with an oxide layer of 50% La and 50% Pm", "family": "dipole layers between amorphous silica and largely crystalline hafnia", "design": {"dopant": "La", "codopant": "Pm", "share": 50}, "added_cations_1e14_per_cm2": {"La": 3.63, "Pm": 3.63}, "method": "Learned potentials made this structure. NEP89 quenched the two films, and PET-MAD relaxed them, and then, with every mass set to 25 u, melted the middle of the stack at 5000 K, held it at 3200 K for 4.5 ps, cooled it to 1400 K in 9 ps and then to 100 K, and relaxed it. r²SCAN in our DFT code at 500 eV (PAW, Γ point, dipole correction) then relaxed it for up to 12 steps, towards 0.12 eV/Å. Atoms tagged 0 stayed where the potentials put them, and those tagged 2 moved as one body. The undoped stacks' and crystalline oxides' values were calculated beforehand in our DFT code, with the same PAW files. A threshold shift is the vacuum step of a blank, which is the same stack with a layer of HfO₂, less this stack's. The learned potential is poor for open 4f shells, so it melted La in place of Pm, and only the DFT relaxation tells the two apart. There Pm is trivalent, with its 4f electrons held in the core, so their levels are left out of the gap.", "check_against_measurements": "This method missed its check: for six elements, differences between mean shifts were 0.32 V off, where 0.25 was allowed and predicting no change gives 0.44. That supports a large change's direction, and not its size. The other quantities are unchecked. No measured shift was compared for Pm.", "limits": "There is no silicon channel, gate metal or fixed charge, and the layer was put at the interface by hand. The potentials have no explicit long-range electrostatics. PET-MAD's energies favour large dipoles more than r²SCAN's do, so it probably exaggerates differences between layers. The slab's free faces can set its gap. The melt's height is fixed by an assumed volume for each oxide, which the added thickness mostly repeats.", "note": "This is one small glass. Its step scatters from glass to glass by 0.6 to 1.2 V, depending on the layer, so only the mean of many is a prediction. A state's shares are as our DFT code divides it among the atoms, and another division would give other shares.", "caution": "Some of these results are doubtful; see the notes after them.", "zero_of_the_shifts": "The blank only adds HfO₂ to HfO₂, which should shift nothing, yet its vacuum step lies 0.26 ± 0.05 V from that of the stack with no layer, for an unknown cause. So the zero of these shifts is unsure by about that much, and those from the blank were mostly more negative than the measured ones.", "threshold_shift_of_all_cells_V": {"mean": -0.675, "standard_error": 0.064, "cells": 128, "mean_from_the_stack_with_no_layer": -0.411}, "r2SCAN": {"vacuum_step_hafnia_less_silica_eV": -1.853, "slab_gap_eV": 3.154, "highest_filled_state_shares": {"O": 0.95, "Si": 0.02, "Hf": 0.0, "Pm": 0.02, "La": 0.01}, "lowest_empty_state_shares": {"O": 0.54, "Si": 0.0, "Hf": 0.39, "Pm": 0.06, "La": 0.0}, "threshold_shift_V": 0.682, "largest_force_left_eV_per_angstrom": 1.856, "dopants": {"La": {"effective_coordination_number": 5.57, "oxygen_bond_angstrom": 2.44, "share_of_its_oxygens_on_Si": 0.52, "share_of_its_oxygens_on_Hf": 0.57}, "Pm": {"effective_coordination_number": 5.74, "oxygen_bond_angstrom": 2.378, "share_of_its_oxygens_on_Si": 0.39, "share_of_its_oxygens_on_Hf": 0.7}}, "Si_O_Si_bridges": 41, "oxygens_on_one_Si": 15, "O_O_bonds": 0}, "structure_from_the_learned_potentials": {"cell_angstrom": [10.5, 10.5, 29.0], "elements": "O O O O O Si Si O O O O O O O Si O O Si O O O Si Si Si Si O O Si O O O Si O Si O O O O O O O Si O O O Si O Si O O Si Si O O Si O Si O O Si Si O O O Si O Si O O Si O Si Hf Hf Hf Hf Hf O O O O Hf O O Hf O Hf Hf Hf O O O O Hf O Hf O O O O O O O O O O O O O O O Hf Hf O Hf O Hf O O O Hf O Hf O O O O Hf O Hf O Hf Hf Hf O O O O O O O O O Hf Pm O O O O La La La Pm Pm O O O O Pm O O La O O", "tags": "11101111001111100001111010001011000001101101100001000001001011000110000121212121212221212211122211122221221121121221221211112211111121221221221111111111111111111111", "positions_angstrom": [[5.121, 9.989, 14.203], [2.454, 7.592, 10.396], [2.128, 4.914, 10.146], [6.349, 4.383, 5.76], [6.568, 8.855, 9.428], [3.197, 6.598, 14.047], [2.059, 6.275, 11.199], [3.165, 8.284, 13.495], [3.03, 7.819, 6.113], [0.044, 4.913, 8.491], [10.159, 0.302, 9.924], [7.158, 4.779, 14.141], [7.555, 9.717, 11.706], [5.17, 4.965, 11.048], [4.081, 9.558, 13.016], [4.617, 9.996, 6.281], [5.6, 1.878, 5.767], [1.66, 4.864, 8.547], [2.139, 3.711, 7.515], [3.024, 6.014, 12.485], [6.585, 7.3, 11.579], [4.85, 3.429, 11.536], [2.449, 8.898, 9.422], [7.954, 4.515, 6.025], [6.499, 5.863, 10.776], [3.749, 8.804, 8.462], [10.024, 2.492, 7.446], [2.183, 3.877, 5.894], [7.022, 2.677, 9.601], [4.959, 3.397, 7.84], [0.974, 1.608, 11.863], [7.462, 3.977, 12.808], [3.728, 3.622, 5.464], [8.817, 10.15, 6.161], [9.662, 0.844, 5.429], [1.021, 2.878, 5.299], [1.15, 9.013, 8.459], [6.187, 2.984, 12.389], [6.583, 6.291, 9.222], [2.187, 6.271, 7.952], [0.542, 6.192, 11.751], [3.049, 3.446, 14.048], [5.723, 0.973, 8.239], [9.57, 8.311, 9.835], [2.381, 10.175, 10.414], [6.803, 7.678, 8.312], [1.872, 5.429, 5.486], [10.202, 9.527, 8.943], [5.679, 7.827, 7.143], [4.907, 9.304, 11.627], [5.149, 3.364, 6.212], [10.038, 2.383, 5.818], [9.385, 9.998, 7.662], [8.171, 4.303, 7.64], [5.798, 0.552, 6.657], [4.548, 2.486, 10.259], [9.48, 3.697, 8.388], [8.848, 3.365, 5.279], [8.775, 2.997, 12.882], [4.233, 8.568, 6.948], [6.366, 8.86, 11.066], [9.536, 3.209, 9.928], [7.244, 10.468, 6.278], [8.555, 5.945, 5.508], [9.135, 7.288, 6.228], [1.421, 3.619, 14.165], [5.592, 2.415, 8.982], [8.223, 7.359, 7.586], [0.26, 7.228, 6.405], [1.817, 6.752, 6.441], [8.934, 8.699, 5.426], [1.634, 0.15, 11.79], [1.044, 1.37, 23.285], [6.677, 7.94, 20.059], [3.638, 3.121, 22.2], [2.935, 8.307, 19.409], [8.886, 6.621, 22.177], [0.855, 0.927, 15.532], [2.522, 4.869, 21.905], [6.015, 6.283, 19.608], [7.767, 4.872, 21.892], [5.715, 4.312, 19.427], [5.009, 3.125, 23.674], [7.451, 10.115, 23.71], [6.303, 1.369, 23.296], [9.799, 2.173, 17.846], [3.639, 6.622, 22.198], [8.191, 8.786, 16.131], [8.884, 10.12, 22.176], [2.195, 3.118, 23.721], [3.116, 6.439, 20.043], [7.489, 9.141, 18.811], [1.735, 6.685, 14.846], [6.303, 4.87, 23.294], [10.253, 3.12, 23.652], [1.048, 4.868, 23.287], [9.907, 4.469, 16.17], [1.309, 5.836, 17.774], [4.291, 8.138, 18.026], [5.048, 1.377, 21.715], [5.049, 8.371, 21.713], [7.452, 6.621, 23.708], [2.194, 6.621, 23.714], [7.197, 4.369, 18.074], [7.768, 8.37, 21.889], [10.295, 1.374, 21.695], [8.962, 2.946, 20.093], [3.7, 3.275, 20.068], [10.296, 8.374, 21.697], [2.054, 1.224, 18.694], [6.836, 2.259, 15.776], [6.305, 8.368, 23.292], [1.26, 4.974, 15.934], [7.451, 3.122, 23.71], [1.047, 8.372, 23.285], [4.433, 4.702, 18.002], [3.636, 10.124, 22.197], [5.007, 10.124, 23.669], [9.484, 7.935, 17.348], [2.193, 10.121, 23.718], [5.323, 1.104, 15.598], [8.744, 0.171, 16.405], [4.131, 1.423, 19.413], [4.399, 1.461, 17.42], [10.254, 6.622, 23.651], [5.008, 6.622, 23.673], [0.998, 3.669, 19.572], [9.7, 8.571, 19.192], [5.977, 2.231, 19.396], [4.813, 8.626, 16.201], [6.62, 7.489, 16.268], [2.537, 4.71, 18.862], [8.885, 3.121, 22.177], [0.191, 1.838, 19.591], [2.52, 1.373, 21.902], [10.296, 4.869, 21.699], [2.171, 3.492, 16.996], [2.523, 8.374, 21.904], [5.046, 4.875, 21.714], [1.14, 8.7, 18.913], [10.252, 10.126, 23.651], [7.767, 1.37, 21.899], [2.933, 0.196, 12.852], [2.372, 1.44, 16.68], [5.977, 5.206, 16.037], [8.644, 6.985, 20.028], [3.809, 10.028, 20.103], [3.633, 2.217, 14.96], [3.55, 3.297, 12.506], [1.085, 9.195, 14.799], [8.402, 1.317, 10.806], [0.371, 3.716, 11.8], [9.368, 7.974, 11.995], [9.357, 2.219, 15.426], [3.56, 4.86, 14.692], [0.638, 9.531, 12.469], [9.262, 8.505, 14.492], [7.717, 5.038, 11.529], [7.694, 1.099, 18.343], [9.441, 10.458, 19.854], [4.451, 6.988, 15.058], [9.434, 4.762, 18.614], [3.184, 10.007, 16.114], [6.202, 10.071, 16.564]]}, "structure_after_r2SCAN": {"cell_angstrom": [10.5, 10.5, 29.0], "elements": "O O O O O Si Si O O O O O O O Si O O Si O O O Si Si Si Si O O Si O O O Si O Si O O O O O O O Si O O O Si O Si O O Si Si O O Si O Si O O Si Si O O O Si O Si O O Si O Si Hf Hf Hf Hf Hf O O O O Hf O O Hf O Hf Hf Hf O O O O Hf O Hf O O O O O O O O O O O O O O O Hf Hf O Hf O Hf O O O Hf O Hf O O O O Hf O Hf O Hf Hf Hf O O O O O O O O O Hf Pm O O O O La La La Pm Pm O O O O Pm O O La O O", "tags": "11101111001111100001111010001011000001101101100001000001001011000110000121212121212221212211122211122221221121121221221211112211111121221221221111111111111111111111", "positions_angstrom": [[5.034, 10.052, 14.184], [2.424, 7.624, 10.359], [2.137, 4.922, 10.135], [6.349, 4.383, 5.76], [6.599, 8.848, 9.44], [3.272, 6.702, 13.911], [2.082, 6.304, 11.16], [3.15, 8.359, 13.419], [3.03, 7.819, 6.113], [0.044, 4.913, 8.491], [10.158, 0.306, 9.91], [7.175, 4.888, 13.956], [7.616, 9.652, 11.749], [5.228, 4.939, 10.979], [4.059, 9.613, 12.927], [4.617, 9.996, 6.281], [5.6, 1.878, 5.767], [1.66, 4.864, 8.547], [2.139, 3.711, 7.515], [3.132, 6.092, 12.377], [6.643, 7.248, 11.557], [4.905, 3.413, 11.453], [2.447, 8.935, 9.406], [7.954, 4.515, 6.025], [6.556, 5.833, 10.715], [3.749, 8.804, 8.462], [10.024, 2.492, 7.446], [2.183, 3.877, 5.894], [7.039, 2.668, 9.594], [4.959, 3.397, 7.84], [0.839, 1.545, 11.949], [7.506, 3.972, 12.716], [3.728, 3.622, 5.464], [8.817, 10.15, 6.161], [9.662, 0.844, 5.429], [1.021, 2.878, 5.299], [1.15, 9.013, 8.459], [6.201, 2.956, 12.39], [6.578, 6.282, 9.177], [2.187, 6.271, 7.952], [0.583, 6.205, 11.759], [3.185, 3.506, 13.896], [5.723, 0.973, 8.239], [9.557, 8.323, 9.802], [2.343, 10.202, 10.403], [6.803, 7.678, 8.312], [1.872, 5.429, 5.486], [10.202, 9.527, 8.943], [5.679, 7.827, 7.143], [4.97, 9.3, 11.613], [5.149, 3.364, 6.212], [10.038, 2.383, 5.818], [9.385, 9.998, 7.662], [8.171, 4.303, 7.64], [5.798, 0.552, 6.657], [4.578, 2.432, 10.224], [9.48, 3.697, 8.388], [8.848, 3.365, 5.279], [8.818, 3.001, 12.84], [4.233, 8.568, 6.948], [6.426, 8.816, 11.076], [9.554, 3.177, 9.914], [7.244, 10.468, 6.278], [8.555, 5.945, 5.508], [9.135, 7.288, 6.228], [1.557, 3.6, 14.05], [5.616, 2.412, 8.956], [8.223, 7.359, 7.586], [0.26, 7.228, 6.405], [1.817, 6.752, 6.441], [8.934, 8.699, 5.426], [1.6, 0.136, 11.8], [1.209, 1.555, 22.782], [6.572, 8.193, 19.372], [3.804, 3.305, 21.697], [3.16, 8.617, 18.755], [9.052, 6.805, 21.673], [1.214, 0.912, 15.275], [2.687, 5.054, 21.401], [6.534, 6.311, 19.551], [7.932, 5.056, 21.389], [5.984, 4.446, 18.996], [5.174, 3.309, 23.17], [7.616, 10.299, 23.207], [6.468, 1.554, 22.793], [10.062, 2.167, 17.421], [3.804, 6.807, 21.694], [8.338, 8.879, 15.907], [9.05, 10.305, 21.672], [2.361, 3.303, 23.218], [3.326, 6.78, 19.516], [7.87, 9.21, 18.215], [1.809, 6.709, 14.684], [6.469, 5.055, 22.79], [10.419, 3.305, 23.148], [1.213, 5.052, 22.784], [10.077, 4.467, 15.881], [1.437, 5.936, 17.498], [5.136, 8.416, 18.006], [5.214, 1.561, 21.211], [5.214, 8.555, 21.21], [7.618, 6.805, 23.204], [2.359, 6.805, 23.21], [7.34, 4.621, 17.597], [7.933, 8.554, 21.386], [10.461, 1.558, 21.192], [9.123, 3.079, 19.594], [3.97, 3.427, 19.596], [10.462, 8.559, 21.194], [2.318, 1.38, 18.394], [7.317, 2.318, 15.587], [6.47, 8.552, 22.788], [1.405, 4.981, 15.712], [7.617, 3.306, 23.206], [1.213, 8.556, 22.781], [4.637, 5.02, 17.688], [3.802, 10.308, 21.693], [5.173, 10.308, 23.165], [9.936, 8.154, 16.865], [2.358, 10.306, 23.214], [5.737, 1.332, 15.251], [9.092, 0.217, 15.888], [4.456, 1.586, 19.034], [4.697, 1.462, 17.002], [10.42, 6.806, 23.148], [5.173, 6.807, 23.17], [1.216, 3.768, 19.237], [9.866, 8.706, 18.809], [6.282, 2.35, 18.885], [5.063, 8.805, 15.952], [6.78, 7.569, 16.012], [2.722, 4.883, 18.569], [9.05, 3.306, 21.674], [0.428, 1.946, 19.174], [2.686, 1.557, 21.398], [10.461, 5.053, 21.196], [2.438, 3.559, 16.763], [2.688, 8.559, 21.4], [5.212, 5.06, 21.211], [1.311, 9.019, 18.598], [10.417, 10.311, 23.147], [7.932, 1.554, 21.395], [2.965, 0.279, 12.755], [2.664, 1.487, 16.435], [6.044, 5.426, 15.756], [9.019, 7.048, 19.538], [4.04, 10.21, 19.634], [3.913, 2.293, 14.735], [3.553, 3.356, 12.337], [0.964, 9.069, 14.952], [8.397, 1.279, 10.816], [0.448, 3.698, 11.714], [9.461, 7.985, 11.944], [9.758, 2.244, 15.093], [3.704, 4.933, 14.532], [0.672, 9.463, 12.49], [9.262, 8.411, 14.241], [7.776, 4.967, 11.397], [8.029, 1.21, 17.871], [9.548, 10.64, 19.464], [4.515, 7.098, 14.934], [9.59, 4.959, 18.312], [3.196, 9.626, 16.552], [6.519, 10.217, 16.192]]}, "notes_on_the_results": {"known_limit": "Where our DFT code holds a lanthanide's 4f shell in the core, it uses pslibrary's PAW files with an added f projector. That projector was set by agreement with VASP, so a repeat in VASP isn't wholly independent. "}, "run_times": ["melt and quench of 2 cells with the learned potential PET-MAD, 64 runs (164 atoms): 2,078 to 4,706 s each on 4 vCPUs (AMD EPYC, Intel Xeon).", "r²SCAN relaxation in our DFT code, 128 runs (164 atoms): 149 to 1,070 s each on 16 vCPUs (AMD EPYC, Intel Xeon).", "HSE06 single point in our DFT code, 4 runs (164 atoms): 526 to 915 s each on 16 vCPUs (AMD EPYC, Intel Xeon)."]}